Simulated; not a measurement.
{"formula": "ScPd9Ag2", "space_group": "P4/mmm", "property": "plasma frequency and Fermi velocity", "method": {"name": "r²SCAN", "program": "The DFT code and BoltzTraP2 26.3.1", "known_error": "In our tests on 28 metals, its plasma frequencies missed the measured ones by 13% in the median and were mostly too high, most of all in the magnets Fe and FeSn, at 1.7 and 2.6 times the measured."}, "notes": ["BoltzTraP2 interpolated the bands from 13311 irreducible k-points. The sums over the Fermi surface are at 300 K, without spin–orbit coupling. The plasma frequency is Drude's, unscreened. All electrons are taken to have one mean free path λ, which isn't calculated. Correlations that make electrons heavier are left out."], "structure": {"cell": {"a": 3.962, "c": 11.872}, "sites": [["Sc", "1a", 0, 0, 0], ["Pd", "1c", 0.5, 0.5, 0], ["Pd", "2e", 0, 0.5, 0.5], ["Pd", "2h", 0.5, 0.5, 0.3323], ["Pd", "4i", 0, 0.5, 0.1655], ["Ag", "2g", 0, 0, 0.3345]], "relaxed_in": "r²SCAN", "starting_structure": "a calculated one from the Alexandria database"}, "values": {"plasma_frequency_eV": 4.53, "rms_fermi_velocity_1e5_m_per_s": 3.73, "resistivity_times_mean_free_path_1e-16_ohm_m2": 11.6, "lowest_plasma_frequency_eV": 4.21, "highest_plasma_frequency_eV": 4.68, "resistivity_times_mean_free_path_along_best_axis_1e-16_ohm_m2": 11.0, "resistivity_times_mean_free_path_along_worst_axis_1e-16_ohm_m2": 12.7}, "ground_state": {"method": "r²SCAN", "program": "dft", "energy_above_hull_meV_per_atom": 21, "magnetic_order": "none"}, "notes_on_the_results": {"notes": ["The plasma frequency is 4.68 eV in the ab plane and 4.21 along c, with a root mean square of 4.53. On their own k-mesh, these sums have 0.88 states per eV and atom at the Fermi level.", "The resistivity times λ is 11.0 × 10⁻¹⁶ Ω m² in the ab plane and 12.7 along c, with a harmonic mean of 11.6."]}, "run_times": {"this_property": ["r²SCAN single point with band energies (12 atoms, 256 k-points, bands at 56 k-points): 38 s on 4 vCPUs (Intel Xeon).", "r²SCAN single point with band energies, 38 runs (12 atoms, 256 k-points): from 18 s (bands at 126 k-points) to 70 s (bands at 715 k-points) on 16 vCPUs (Intel Xeon), summing to 21 min.", "BoltzTraP2, band interpolation and Boltzmann transport, 5 runs (12 atoms, 11 bands): from 4 s (56 irreducible k-points) to 30 s (1,800 irreducible k-points) on 4 vCPUs (AMD EPYC), summing to 60 s.", "BoltzTraP2, band interpolation and Boltzmann transport, 2 runs (12 atoms, 11 bands): 1.8 min (5,000 irreducible k-points) and 18 min (13,311 irreducible k-points) on 32 vCPUs.", "Together these used 16 vCPU-hours."]}}